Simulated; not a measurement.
{"formula": "MoPd2Pt3", "space_group": "Cmmm", "property": "relaxed structure and formation energy", "method": {"name": "r²SCAN", "program": "dft", "known_error": "On alloys and other crystals with few anions or none in our tests, it missed measured formation enthalpies by 0.05 eV per atom and volumes by 1.5% on average. Its competing phases and elements may have used any of our builds. Put on one zero, their energies agreed within 0.13 meV per atom in nine of ten, but about one magnetic run in fifty ended in another state."}, "notes": ["A learned potential took the relaxation's first steps, and DFT finished it. No distortion of lower symmetry was looked for, except any that an order of spins or orbitals brings, so the crystal may be unstable against one.", "The values with spin–orbit coupling rest on a further run, with no atom moved. All the others leave it out.", "The hull is built from a list of measured and predicted phases of these elements, in the same method. Most of those were relaxed by a learned potential and then loosely by DFT, which in a few left the potential's cell as it was.", "In our tests the cohesive energies of 22 transition metals missed by 0.4 eV per atom on average, and a compound carries its elements' errors in proportion.", "The states at the Fermi level are averaged over about 0.1 eV.", "A label such as Pt1 counts that element's sites, in the structure's order.", "The formation energy is relative to bcc Mo, fcc Pd (ferromagnetic in r²SCAN, unlike the real metal; the moments lower that metal by about 10 meV per Pd atom) and fcc Pt.", "Our list of phases has no other structure of this formula, so none was compared."], "structure": {"cell": {"a": 3.918, "b": 11.696, "c": 3.945}, "sites": [["Mo", "2a", 0, 0, 0], ["Pd", "4i", 0, 0.339, 0], ["Pt", "2c", 0.5, 0, 0.5], ["Pt", "4j", 0, 0.1636, 0.5]], "relaxed_in": "r²SCAN", "before_relaxation": {"source": "a calculated one from the Alexandria database", "space_group": "Cmmm", "cell": {"a": 3.951, "b": 11.801, "c": 3.972}, "sites": [["Mo", "2a", 0, 0, 0], ["Pd", "4i", 0, 0.3388, 0], ["Pt", "2c", 0.5, 0, 0.5], ["Pt", "4j", 0, 0.1634, 0.5]]}}, "values": {"formation_energy_eV_per_atom": -0.195, "energy_above_hull_meV_per_atom": 33, "cohesive_energy_eV_per_atom": 5.34, "band_gap_eV": 0.0, "states_at_fermi_level_per_eV_per_atom": 0.77, "unenhanced_sommerfeld_coefficient_mJ_per_K2_per_mol_of_atoms": 1.82, "density_g_per_cm3": 16.43, "volume_Å3_per_atom": 15.06, "magnetic_order": "none", "formation_energy_with_spin_orbit_eV_per_atom": -0.188, "band_gap_with_spin_orbit_eV": 0.0, "states_at_fermi_level_with_spin_orbit_per_eV_per_atom": 0.78, "dimensions_of_bonding": 3, "is_polar": false, "nearest_neighbours_Å": {"Mo–Pd": 2.72, "Pd–Pt": 2.73, "Pt–Pt": 2.74}, "neighbours": {"Mo": "4 Pd at 2.72 Å and 8 Pt (4 at 2.75 and 4 at 2.78 Å) [cuboctahedron]", "Pd": "2 Mo at 2.72 Å, 8 Pt (2 at 2.73, 4 at 2.78 and 2 at 2.85 Å) and 2 Pd at 2.86 Å [cuboctahedron]", "Pt1": "4 Pd at 2.73 Å, 4 Pt at 2.74 Å and 4 Mo at 2.78 Å [cuboctahedron]", "Pt2": "4 Pt (2 at 2.74 and 2 at 2.81 Å), 2 Mo at 2.75 Å and 6 Pd (4 at 2.78 and 2 at 2.85 Å) [cuboctahedron]"}, "shortest_distances_of_other_pairs_Å": {"Mo–Mo": 3.92}, "lowest_mixture_of_other_formulas": [{"formula": "MoPd3Pt3", "space_group": "P6_3/m", "share_of_atoms": 0.778, "formation_energy_eV_per_atom": -0.201, "structure_is_from": "OQMD"}, {"formula": "MoPt4", "space_group": "I4/m", "share_of_atoms": 0.139, "formation_energy_eV_per_atom": -0.279, "structure_is_by_analogy": true}, {"formula": "MoPt2", "space_group": "Immm", "share_of_atoms": 0.083, "formation_energy_eV_per_atom": -0.387, "structure_is_from": "the Materials Project"}], "energy_above_that_mixture_meV_per_atom": 33}, "notes_on_the_results": {"notes": ["No lower state came from starting with parallel or opposed spins."]}, "run_times": {"relaxation_and_ground_state": ["The learned potential PET-MAD, first guess at the structure, which DFT may not use (6 atoms): 12 s on 4 vCPUs (AMD EPYC).", "r²SCAN single point, 11 runs: from 9 s (6 atoms, 324 k-points, light settings) to 46 s (12 atoms, 200 k-points, spin-polarised, light settings) on 4 vCPUs (AMD EPYC), summing to 3.3 min.", "r²SCAN single point, 2 runs (12 atoms, spin-polarised, light settings): 14 s (200 k-points) and 17 s (270 k-points) on 16 vCPUs (AMD EPYC).", "r²SCAN relaxation (6 atoms, 400 k-points, 5 steps): 17 s on 4 vCPUs (AMD EPYC).", "r²SCAN single point with band energies (6 atoms, 480 k-points, bands at 375 k-points): 9 s on 16 vCPUs (AMD EPYC).", "r²SCAN single point with density of states (6 atoms, 288 k-points, 2,304-point k-mesh for the density of states): 16 s on 4 vCPUs (AMD EPYC).", "r²SCAN+SOC single point with density of states (6 atoms, 288 k-points, 2,304-point k-mesh for the density of states): 27 s on 16 vCPUs (AMD EPYC).", "Together these used 34 vCPU-minutes."]}}